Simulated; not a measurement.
{"formula": "Fe3(AsO4)2(O2)4", "space_group": "P1", "property": "band gap and magnetic moments under pressure", "method": {"name": "r²SCAN+U (U = 2.5 eV on Fe), from cells of slightly less and more volume with the shape and atoms relaxed, at 0 K", "program": "dft", "known_error": "In our tests of r²SCAN on nine mostly stiff crystals without moments, the gap's dE/d ln V was on average 1.0 eV from the measured one and its dE/dP 7 meV per GPa, though a soft crystal's error per GPa can be many times that, and those tests say nothing of a magnet's slopes."}, "notes": ["The remaining notes are on the crystal's structure and ground state.", "In our tests on oxides, the gap in r²SCAN with a U missed measured ones by 0.5 eV on average, and was about as often too wide as too narrow.", "r²SCAN+U can choose the wrong magnetic order, or give one to a crystal that really has none."], "caution": "Some of these results are doubtful; see the notes after them.", "structure": {"cell": {"a": 4.722, "b": 7.942, "c": 8.072, "alpha": 81.39, "beta": 77.02, "gamma": 75.25}, "sites": [["Fe", "1a", 0, 0, 0], ["Fe", "1a", 0.2308, 0.6983, 0.7794], ["Fe", "1a", 0.6876, 0.3499, 0.3894], ["As", "1a", 0.5762, 0.0094, 0.7068], ["As", "1a", 0.6542, 0.689, 0.0718], ["O", "1a", 0.0082, 0.4204, 0.4772], ["O", "1a", 0.0719, 0.7968, 0.43], ["O", "1a", 0.1551, 0.325, 0.3554], ["O", "1a", 0.1662, 0.914, 0.3408], ["O", "1a", 0.3072, 0.1093, 0.8597], ["O", "1a", 0.3305, 0.7623, 0.9924], ["O", "1a", 0.4133, 0.5063, 0.6133], ["O", "1a", 0.5024, 0.8354, 0.6437], ["O", "1a", 0.5312, 0.4589, 0.7499], ["O", "1a", 0.5759, 0.549, 0.2426], ["O", "1a", 0.648, 0.1487, 0.5347], ["O", "1a", 0.6874, 0.2359, 0.0393], ["O", "1a", 0.731, 0.8618, 0.1357], ["O", "1a", 0.832, 0.1918, 0.1663], ["O", "1a", 0.9003, 0.9371, 0.7865], ["O", "1a", 0.9218, 0.5893, 0.9184]], "relaxed_in": "r²SCAN+U (U = 2.5 eV on Fe)", "starting_structure": "a calculated one from the Alexandria database"}, "values": {"gap_slope_with_pressure_meV_per_GPa": null, "gap_slope_with_log_volume_eV": null, "least_direct_gap_slope_with_log_volume_eV": 1.06, "log_moment_slope_with_log_volume": 0.1, "hydrostatic_bulk_modulus_GPa": 38.0}, "ground_state": {"method": "r²SCAN+U", "program": "dft", "energy_above_hull_meV_per_atom": 139, "band_gap_eV": 1.81, "magnetic_order": "ferrimagnetic", "kind_of_order_is_decided_in_this_method": false}, "notes_on_the_results": {"notes": ["With 2% less and more volume (steps of 0.02 in ln V), and the shape and atoms relaxed, in the same magnetic order, the pressure changes by +0.81 and −0.71 GPa, which is a bulk modulus of 38.0 GPa. Each 1% of volume changes a by 0.32%, b by 0.45% and c by 0.36%, and the angles too.", "The r²SCAN+U gap changes by −41 meV when squeezed and by +23 meV when stretched. Those make no single slope, as the bottom of the conduction bands moves to another k-point when stretched. The squeezed side alone gives a dE/d ln V of 2.04 eV and the stretched side 1.16, and neither counts as a result.", "The least direct gap changes by −25 meV when squeezed and by +17 meV when stretched, so its dE/d ln V is 1.06 eV and its dE/dP is −27.8 meV per GPa.", "The integral of the spin density's size, which is 0.94 μB per atom, changes by −0.19% when squeezed and by +0.19% when stretched, so d ln m/d ln V is 0.10. The net moment doesn't change.", "The remaining notes are on the crystal's structure and ground state.", "The crystal's relaxation began in space group P-1 with 21 atoms in the primitive cell, and didn't keep that symmetry.", "The crystal holds O₂ or O₃ units that are hardly reduced. They gain from oxygen's fitted energy without having reacted, so it looks more stable than it is.", "The magnetic order is undecided, since the order that was lowest in rougher runs has no final run on this structure.", "The pattern of the opposed spins is in doubt, since the order that was lowest in rougher runs seems to lack a change of structure by which the ground state gained."]}, "run_times": {"this_property": ["r²SCAN+U relaxation in a fixed cell, 9 runs (21 atoms, 160 k-points, spin-polarised): from 2.9 min (4 steps) to 7.0 min (7 steps) on 16 vCPUs, summing to 41 min.", "r²SCAN+U single point with band energies, 3 runs (21 atoms, 160 k-points, spin-polarised): from 66 s (bands at 71 k-points) to 96 s (bands at 70 k-points) on 16 vCPUs, summing to 4.0 min.", "Together these used 12 vCPU-hours."]}}